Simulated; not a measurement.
{"property": "formation energy and charge levels of a defect in a 2D semiconductor or insulator", "host": "monolayer MoTe₂ (2H)", "formula": "MoTe2", "defect": "an adatom of F", "symbol": "F_ad", "series": ["Adatoms on monolayer MoTe₂, with what is put in changing", "Monolayers with F as an adatom, with the host changing"], "method": "Plane-wave PAW DFT in our DFT code, on a free-standing monolayer that repeats only in its plane, with no symmetry and no vibrations. r²SCAN+rVV10 made 108 rough relaxations in a cell of 36 sites at one k-point, from different sites, remade bonds, random moves and net spins, and from the lowest neutral shapes among 120 relaxations in the learned potential PET-MAD and in another. r²SCAN+rVV10 relaxed the lowest few at each charge in the main cell of 108 sites at Γ, and HSE06, which has no dispersion here, relaxed the lowest few of those, and each charge's shape at the next. r²SCAN+rVV10 also tried HSE06's lowest. rev-vdW-DF2 relaxed only r²SCAN+rVV10's lowest, or failing that HSE06's. Each of these three functionals has its own lattice, which is held. Forces were brought under 0.025 eV/Å. The charges from −2 to +2 were tried. The screened hybrid is a single point on HSE06's structure. It is r²SCAN with a share of exact exchange that follows the sheet's calculated screening, from 5% at short range to 100% at long range. Spin–orbit coupling is only in the values that name it, which are single points with any moment along the normal. Each listed charge's lowest state in the main cell was tested by our DFT code's search for lower electronic states. A charged cell is corrected to a lone defect by our own form of the dielectric-slab correction (after Komsa and others, Phys. Rev. X 4, 031044), with r²SCAN+rVV10's static polarisabilities and the far atoms' potentials.", "lab_check_and_known_error": "This kind missed its lab check for levels, sites and ionisation energies, and passed it for the type of doping. The levels were measured by tunnelling in Mo and W dichalcogenides on substrates, while these sheets are free, and are themselves uncertain by 0.1 to 0.35 eV. With spin–orbit shifts added, HSE06's one-electron levels missed 21 measured depths by 0.30 eV on average (14% of the gap, against a mark of 10%), mostly by being shallower, and ordered 87% of clearly different pairs rightly. Its charge transition levels missed 12 by 0.29 eV (15%), the screened hybrid's by 0.27 (14%), and both ordered only 55% rightly. HSE06 had the measured type of doping in 24 of 26 cases, and the site, shape or spin in 10 of 14, some of them measured on thicker crystals, and two hosts' ionisation energies missed by 3% on average. Before doubtful measurements were set aside those were 25 of 29, 10 of 15 and, for three hosts, 6%. No formation energy was checked against a measurement. In r²SCAN+rVV10, and mostly in Mo and W dichalcogenides, a cell about twice as large moved formation energies and levels by 0.02 eV on average (under 1% of the mean energy or gap), though a shallow carrier's can move by 0.2. In that functional VASP repeated 49 formation energies to 0.02 eV on average (0.7% of their mean size), and 99 levels to under 0.01 eV (0.3% of the gap). In 59 cases from across this kind, a search with three times the starts found an HSE06 state that was over 0.1 eV lower (4% of a typical gap) at 10 of 195 charges, by up to 0.85 eV, though at none in a Mo or W dichalcogenide.", "definitions": "A defect counts as named while its guests stay near their sites and no other atom leaves its own by most of a bond. Other defects of the same atoms, such as swaps, weren't searched in full. Charge transition levels are thermodynamic, between the lowest shapes and spins found at each charge, and include the weakly screened energy of charging a sheet in vacuum. Of the band gaps, only the screened hybrid's and G₀W₀'s have that energy too, so a level just beyond another method's edge (a negative depth) can be inside a free sheet's gap. The screened hybrid's depths can be a few tenths of an eV too large, as its gap is mostly wider than G₀W₀'s and lacks spin–orbit coupling. A substrate or a dielectric would narrow the gap, and make donors and acceptors shallower. A carrier spreads over the cell if its mean weight on the outer half of the atoms is over 60% of that on all. A charge that is only such a carrier isn't counted, and a method that doesn't hold a charge has no value for its levels. A defect that is positive at mid-gap acts as a donor, and one that is negative as an acceptor, while a neutral one may still be a deep trap. There two charges are given where a level lies within 0.1 eV, and a neutral defect's spread carrier counts as given up. The screening length is 2π times the in-plane polarisability. One-electron levels are Kohn–Sham eigenvalues above that method's valence band, aligned by the far atoms with no charge correction. They're among the ten bands on either side of the last filled one, less those that spread over the cell. Without spin or spin–orbit coupling each holds two electrons. HSE06's solid reservoirs have r²SCAN+rVV10's cells, which are scaled to its own minimum unless they hold layers, chains or molecules. In a limit that is rich in one of the host's elements, the monolayer sets the other's, and no further compound is considered. A method in which the monolayer is unstable against its elements has no such limits. Heights count from the bent sheet, and nearest atoms are in Å from the defect's middle, with z along the normal. Moments are Hirshfeld's. A small v is a vacancy.", "notes": ["At the charge +2, r²SCAN+rVV10 didn't hold a further hole at the defect.", "At the charge -2, r²SCAN+rVV10 didn't hold a further electron at the defect."], "host_values": {"lattice_constants_Å": {"HSE06": [3.512], "r²SCAN+rVV10": [3.54], "rev-vdW-DF2": [3.538]}, "bonds_in_HSE06_Å": {"Mo–Te": [2.7]}, "band_gap_eV": {"HSE06": 1.57, "screened hybrid": 1.9, "r²SCAN+rVV10": 1.17, "rev-vdW-DF2": 1.11, "r²SCAN+rVV10 with spin–orbit coupling": 1.04, "G₀W₀ from r²SCAN, on HSE06's structure": 1.67}, "valence_band_from_the_vacuum_eV": {"HSE06": -5.22, "screened hybrid": -5.4, "r²SCAN+rVV10": -5.08, "rev-vdW-DF2": -5.08, "r²SCAN+rVV10 with spin–orbit coupling": -4.95}, "static_screening_length_in_r²SCAN+rVV10_Å": 67.6, "carriers_trapped_by_the_perfect_sheet": {"about": "In the same cells and methods, the sheet with no defect was searched for a pair of holes or of electrons that traps itself, from joined atoms and broken bonds, and in HSE06 for a single carrier, from a few distortions. A positive depth means that they are lower trapped than in the band, and a negative one that the state is metastable. No barrier to trapping was calculated, and none of this was checked against a measurement.", "states": [{"carriers": "an electron", "structure_in_HSE06": "No bond is made or broken. The largest moment is 0.78 μB, on Mo.", "transition": "(0/-1)", "below_the_conduction_band_eV": {"HSE06": -0.06, "screened hybrid": 0.02}}, {"carriers": "two electrons", "structure_in_HSE06": "No bond is made or broken. The largest moment is 0.80 μB, on Mo.", "transition": "(0/-2)", "below_the_conduction_band_eV": {"HSE06": -0.33, "screened hybrid": -0.24}}]}, "formation_energy_eV_per_formula_unit": {"HSE06": -1.0, "r²SCAN+rVV10": -0.66, "rev-vdW-DF2": -0.53}}, "formation_energy_when_neutral_eV": {"from F₂ gas": {"HSE06": -1.15, "r²SCAN+rVV10": -1.38, "rev-vdW-DF2": -1.37}}, "energy_released_as_the_free_neutral_atom_joins_the_sheet_eV": {"HSE06": 1.92, "r²SCAN+rVV10": 2.24, "rev-vdW-DF2": 2.55}, "charge_with_the_Fermi_level_at_mid_gap": {"HSE06": "-1", "screened hybrid": "-1", "r²SCAN+rVV10": "-1", "rev-vdW-DF2": "-1"}, "charges_stable_within_the_gap": {"HSE06": [1, 0, -1], "screened hybrid": [1, 0, -1]}, "charge_transition_levels": [{"transition": "(+1/0)", "from_the_vacuum_eV": {"HSE06": -4.72, "screened hybrid": -4.79, "r²SCAN+rVV10": -4.79, "rev-vdW-DF2": -4.88, "r²SCAN+rVV10 with spin–orbit coupling": -4.79}, "above_the_valence_band_eV": {"HSE06": 0.5, "screened hybrid": 0.61, "r²SCAN+rVV10": 0.28, "rev-vdW-DF2": 0.2, "r²SCAN+rVV10 with spin–orbit coupling": 0.15}, "below_the_conduction_band_eV": {"HSE06": 1.07, "screened hybrid": 1.3, "r²SCAN+rVV10": 0.89, "rev-vdW-DF2": 0.91, "r²SCAN+rVV10 with spin–orbit coupling": 0.89}}, {"transition": "(0/-1)", "from_the_vacuum_eV": {"HSE06": -4.56, "screened hybrid": -4.56, "r²SCAN+rVV10": -4.6, "rev-vdW-DF2": -4.72, "r²SCAN+rVV10 with spin–orbit coupling": -4.58}, "above_the_valence_band_eV": {"HSE06": 0.66, "screened hybrid": 0.84, "r²SCAN+rVV10": 0.48, "rev-vdW-DF2": 0.36, "r²SCAN+rVV10 with spin–orbit coupling": 0.37}, "below_the_conduction_band_eV": {"HSE06": 0.91, "screened hybrid": 1.06, "r²SCAN+rVV10": 0.7, "rev-vdW-DF2": 0.75, "r²SCAN+rVV10 with spin–orbit coupling": 0.67}}], "agreement_of_the_methods": "HSE06, r²SCAN+rVV10 and rev-vdW-DF2 agree on the sign of the formation energy from the elements, and span 0.23 eV, or 17% of the largest. HSE06, screened hybrid, r²SCAN+rVV10 and rev-vdW-DF2 agree on its charge at mid-gap. From the vacuum, the 4 functionals' (+1/0) levels span 0.16 eV, or 10% of HSE06's gap. From the vacuum, the 4 functionals' (0/-1) levels span 0.16 eV, or 10% of HSE06's gap.", "states": [{"charge": 1, "method": "HSE06", "net_spin_μB": 0, "structure": "One F lies 1.52 Å beyond the sheet's outer plane of atoms, in line with a site of Te along the normal, with 1 Te at 1.93 Å. Of the host's atoms, these have drawn together: Te–Te from 3.57 to 3.01 Å.", "Bader_charges_e": ["F -0.69"], "one_electron_levels_in_the_gap_eV": {"HSE06": ["1.43: empty, 79% on Mo, 21% on Te", "1.49: empty, 63% on Mo, 37% on Te", "1.55: empty, 48% on Mo, 42% on Te, 11% on F"], "r²SCAN+rVV10 with spin–orbit coupling": ["0.90 (×2): empty", "0.94 (×2): empty", "1.00 (×4): empty"]}, "charge_correction_eV": 0.63, "nearest_atoms": ["F 0.00 0.00 3.28", "Te 0.00 0.00 1.35", "Te 3.55 0.00 1.83", "Te 1.77 -3.08 1.83", "Te 1.77 3.08 1.83", "Te -1.79 -3.08 1.83", "Te -1.78 3.08 1.83", "Te -3.56 0.00 1.83", "Mo 1.93 1.12 -0.01", "Mo -0.01 -2.23 -0.01", "Mo -1.94 1.12 -0.01"]}, {"charge": 0, "method": "HSE06", "net_spin_μB": 1, "structure": "One F lies 1.65 Å beyond the sheet's outer plane of atoms, leaning from its nearest atom, with 1 Te at 2.05 Å.", "largest_moments_μB": ["Mo 0.83", "Te 0.18", "F 0.11", "Mo -0.11", "Mo -0.11", "Mo -0.07", "Mo -0.07"], "Bader_charges_e": ["F -0.74"], "one_electron_levels_in_the_gap_eV": {"HSE06": ["0.86: down, empty, 50% on Mo, 40% on Te, 10% on F"], "r²SCAN+rVV10 with spin–orbit coupling": ["0.35: empty"]}, "nearest_atoms": ["F 0.00 0.00 3.47", "Te 1.14 0.66 1.90", "Te -2.37 0.68 1.81", "Te -0.59 -2.40 1.81", "Mo -0.55 1.68 0.07", "Mo 1.18 -1.32 0.07", "Te -0.56 3.74 1.83", "Te 2.96 -2.36 1.83"], "next_states_found": [{"higher_by_eV": {"HSE06": 0.2}, "net_spin_μB": 1, "structure": "One F lies 1.50 Å beyond the sheet's outer plane of atoms, in line with a site of Te along the normal, with 1 Te at 1.94 Å. Of the host's atoms, these have drawn together: Te–Te from 3.57 to 2.95 Å. Its moments are opposed (a broken-symmetry state), so this isn't a true gap between multiplets."}, {"higher_by_eV": {"HSE06": 0.25}, "net_spin_μB": 1, "structure": "One F lies 1.55 Å beyond the sheet's outer plane of atoms, in a hollow, with 3 Te at 2.54 (×2) and 2.56 Å."}]}, {"charge": -1, "method": "HSE06", "net_spin_μB": 0, "structure": "One F lies 1.61 Å beyond the sheet's outer plane of atoms, in a hollow, with 3 Te at 2.58 Å.", "Bader_charges_e": ["F -0.82"], "one_electron_levels_in_the_gap_eV": {"HSE06": [], "r²SCAN+rVV10 with spin–orbit coupling": []}, "charge_correction_eV": 0.73, "nearest_atoms": ["F 0.00 0.00 3.41", "Te 1.75 1.01 1.82", "Te -1.76 1.01 1.82", "Te 0.00 -2.04 1.82", "Mo 0.00 2.01 0.03", "Mo 1.74 -1.01 0.03", "Mo -1.75 -1.01 0.03"]}], "lowest_neutral_shapes_of_the_search": [{"method": "r²SCAN+rVV10, roughly, in the small cell", "above_the_lowest_eV": 0.0, "net_spin_μB": 1, "structure": "One F lies 1.67 Å beyond the sheet's outer plane of atoms, leaning from its nearest atom, with 1 Te at 2.07 Å."}, {"method": "r²SCAN+rVV10, roughly, in the small cell", "above_the_lowest_eV": 0.35, "net_spin_μB": 1, "structure": "One F lies 1.51 Å beyond the sheet's outer plane of atoms, in line with a site of Te along the normal, with 1 Te at 1.95 Å. Of the host's atoms, these have drawn together: Te–Te from 3.59 to 2.97 Å."}], "run_times": ["r²SCAN+rVV10 single point in our DFT code (36 atoms): 14 s on 4 vCPUs (AMD EPYC).", "r²SCAN+rVV10 rough relaxations of the search, up to eight in turn, in our DFT code, 19 runs (37 atoms): 94 to 4,876 s each on 4 vCPUs (AMD EPYC, Intel Xeon).", "relaxations with a learned potential, and not DFT (37 atoms): 9 s on one shared H100.", "relaxations with the learned potential PET-MAD, and not DFT (37 atoms): 138 s on 16 vCPUs (AMD EPYC).", "r²SCAN+rVV10 single point in our DFT code, 5 runs (108 to 109 atoms): 46 to 128 s each on 16 vCPUs (AMD EPYC).", "r²SCAN+rVV10 relaxation in our DFT code, 10 runs (109 atoms): 67 to 534 s each on 16 vCPUs (AMD EPYC, Intel Xeon).", "HSE06 single point in our DFT code (108 atoms): 408 s on 16 vCPUs (AMD EPYC).", "HSE06 relaxation in our DFT code, 6 runs (109 atoms): 14 to 43 s each on one H200.", "HSE06 relaxation in our DFT code (109 atoms): 32 s on one H100.", "HSE06 search for a lower electronic state in our DFT code, 3 runs (109 atoms): 66 to 83 s each on one H200.", "r²SCAN+rVV10 search for a lower electronic state in our DFT code, 3 runs (109 atoms): 392 to 508 s each on 16 vCPUs (AMD EPYC).", "screened hybrid single point in our DFT code (108 atoms): 43 s on one H200.", "screened hybrid single point with a search for a lower electronic state in our DFT code (109 atoms): 66 s on one H100.", "rev-vdW-DF2 single point in our DFT code (108 atoms): 52 s on 16 vCPUs (AMD EPYC).", "rev-vdW-DF2 relaxation with a search for a lower electronic state in our DFT code, 3 runs (109 atoms): 81 to 364 s each on 16 vCPUs (AMD EPYC).", "r²SCAN+rVV10 spin–orbit single point in our DFT code (108 atoms): 17 s on one H100.", "r²SCAN+rVV10 spin–orbit single point with a search for a lower electronic state in our DFT code, 3 runs (109 atoms): 24 to 55 s each on one H200.", "screened hybrid single point with a search for a lower electronic state in our DFT code, 2 runs (109 atoms): 66 to 158 s each on one H200."]}